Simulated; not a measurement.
{"formula": "Sc4NiGa12", "space_group": "Im-3m", "property": "Bader charges", "method": {"name": "r²SCAN, with Bader's analysis of the density", "program": "our DFT code", "known_error": "In our tests on over 100 crystals, our DFT code's and VASP's mean charges of an element differed by 0.01 e in the median, and by about 0.3 e at most, in perchlorates, where our DFT code's match a calculation with all the electrons."}, "notes": ["Sites are numbered by element in the order of the structure's list, and are given only where an element's atoms differ by 0.05 e or more.", "A Bader charge is not an oxidation state: in a salt it's usually smaller, and in an alloy it also counts how the atoms share the space.", "Our own script averages the atoms' charges, and gives any maximum of the density on a bond between two like atoms of a non-metal or metalloid to those atoms.", "Electrons between the atoms, as in an electride, count as an atom's unless the density has a maximum there."], "structure": {"cell": {"a": 8.252}, "sites": [["Sc", "8c", 0.25, 0.25, 0.25], ["Ni", "2a", 0, 0, 0], ["Ga", "12d", 0.25, 0, 0.5], ["Ga", "12e", 0.2861, 0, 0]], "relaxed_in": "r²SCAN", "starting_structure": "a calculated one from the Alexandria database"}, "values": {"mean_charges_e": {"Sc": 1.45, "Ni": -0.57, "Ga": -0.44}, "charges_of_unlike_sites_e": {"Ga1": -0.46, "Ga2": -0.41}, "mean_basin_volumes_Å3": {"Sc": 11.6, "Ni": 14.4, "Ga": 18.4}}, "ground_state": {"method": "r²SCAN", "program": "our DFT code", "energy_above_hull_meV_per_atom": 10, "magnetic_order": "none"}, "run_times": {"this_property": ["Our DFT code, r²SCAN single point with Bader charges (17 atoms, 10×10×10 k-mesh): 24 s on 16 vCPUs (AMD EPYC)."]}}